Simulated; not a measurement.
{"formula": "AuIn8Bi2", "space_group": "C2/m", "property": "orbital make-up of the electronic states", "method": {"name": "r²SCAN, with Löwdin's projections of the states", "program": "our DFT code", "known_error": "In our tests on 61 crystals, our DFT code and VASP agreed within 0.05 eV on a centre and 1 point on a share nine times in ten, but another choice of orbitals often changes a share by 10 to 60% of itself, and typically moves a centre by 0.1 eV, or by 0.3 for an early metal's d and 0.7 for a metal's p."}, "notes": ["Our DFT code projects the states on free atoms' orbitals, made orthogonal by Löwdin's method, and our own script averages over energy, so counts and shares are approximate.", "A shell's centre is the mean energy of the middle 80% of its filled states, over all its element's atoms, and its marks are the means around their 10% and 90% points. Its count includes its share of the bonds, so a formally empty shell has one too.", "Energies are from the Fermi level, and states are counted down to −12 eV, or −17 for In 5s, In 5p, Bi 6s and Bi 6p. A shell may have gaps between its marks, so its centre is a mean and needn't be a level. Weight in a distant band can pull a mark far out, and the centre too.", "Densities of states are of both spins, and are converged to about 5%, except beside narrow peaks and in dips. Those at the Fermi level are averaged over about 0.1 eV, so beside a steep edge they take in its tail.", "The rest of the states lies in shells that aren't named, such as most elements' outer s, or in no orbital, as between the atoms. Most metals' empty p shells aren't projected on, so their neighbours' counts and shares take in part of that weight.", "These states are calculated without spin–orbit coupling, which would split Au 5d, Bi 6p and In 5p."], "caution": "The crystal's structure or ground state is in some doubt; see the notes after the results.", "values": {"filled_shells": {"Au 5d": {"electrons_per_atom": 9.6, "centre_eV": -5.29, "lower_mark_eV": -6.2, "upper_mark_eV": -4.0}, "In 5s": {"electrons_per_atom": 1.3, "centre_eV": -5.01, "lower_mark_eV": -8.3, "upper_mark_eV": -1.2}, "In 5p": {"electrons_per_atom": 1.8, "centre_eV": -3.48, "lower_mark_eV": null, "upper_mark_eV": -0.6}, "Bi 6s": {"electrons_per_atom": 1.8, "centre_eV": -10.72, "lower_mark_eV": -11.7, "upper_mark_eV": -4.6}, "Bi 6p": {"electrons_per_atom": 3.1, "centre_eV": -2.64, "lower_mark_eV": -6.1, "upper_mark_eV": -0.7}}, "states_at_the_fermi_level_per_eV_per_atom": 0.41, "mean_states_per_eV_per_atom_in_ranges_from_the_fermi_level": {"−1.5 to 0 eV": 0.43, "−0.3 to 0 eV": 0.38, "0 to 0.3 eV": 0.42, "0 to 1.5 eV": 0.44}, "shares_at_the_fermi_level_percent": {"In 5p": 54, "In 5s": 20, "Bi 6p": 18, "Bi 6s": 2, "Au 5d": 2, "the rest": 4}, "states_at_the_fermi_level_per_eV_per_atom_of_its_element": {"Au 5d": 0.076, "In 5s": 0.12, "In 5p": 0.3, "Bi 6s": 0.05, "Bi 6p": 0.42}}, "structure": {"cell": {"a": 18.628, "b": 4.562, "c": 7.598, "beta": 101.95}, "sites": [["Au", "2a", 0, 0, 0], ["In", "4i", 0.1233, 0, 0.8466], ["In", "4i", 0.137, 0, 0.2767], ["In", "4i", 0.2855, 0, 0.8829], ["In", "4i", 0.4962, 0, 0.7627], ["Bi", "4i", 0.3641, 0, 0.4277]], "relaxed_in": "r²SCAN", "starting_structure": "a calculated one from the Alexandria database"}, "ground_state": {"method": "r²SCAN", "program": "our DFT code", "energy_above_hull_meV_per_atom": 79, "magnetic_order": "none"}, "notes_on_the_results": {"notes": ["Part of In 5p lies far down, among the s bands, which pull its lower mark down to −8.8 eV, so that isn't given as a value.", "Within 1.5 eV of the Fermi level the density of states, per eV and atom and averaged over about 0.1 eV, is highest (0.56) at the lower end of that range. Within 1.5 eV of the Fermi level it is lowest (0.38) at −0.15 eV.", "The remaining notes are on the crystal's structure and ground state.", "Started from a learned potential's guess instead, DFT relaxes the crystal into another form, with space group Immm and 28.10 Å³ per atom, which is 4 meV per atom lower."]}, "run_times": {"this_property": ["Our DFT code, r²SCAN single point with density of states (11 atoms, 320 k-points, 2,025-point k-mesh for the density of states): 2.9 min on 16 vCPUs (AMD EPYC)."]}}